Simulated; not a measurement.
{"formula": "P", "space_group": "Amm2", "property": "electric field gradients and quadrupole couplings", "method": {"name": "r²SCAN+rVV10", "program": "dft", "known_error": "In our tests on 74 crystals, 83 quadrupole couplings of various elements lay typically 10% from the measured ones, and within 25% four times in five, though small ones can be far off."}, "notes": ["The gradients are for atoms at rest. Vzz is the tensor's principal value of largest size. A site's number counts its element's sites in the structure's order."], "caution": "The crystal's structure or ground state is in some doubt; see the notes after the results.", "structure": {"cell": {"a": 3.251, "b": 9.983, "c": 7.926}, "sites": [["P", "2a", 0, 0, 0], ["P", "2b", 0.5, 0, 0.1762], ["P", "4d", 0, 0.1173, 0.5223], ["P", "4e", 0.5, 0.1759, 0.3511]], "relaxed_in": "r²SCAN+rVV10", "starting_structure": "a calculated one from the Alexandria database"}, "values": {"sites": {"P1": {"Vzz_1e21_V_per_m2": -13.1, "asymmetry": 0.57, "Vzz_axis": "along b"}, "P2": {"Vzz_1e21_V_per_m2": 3.27, "asymmetry": 0.27, "Vzz_axis": "along b"}, "P3": {"Vzz_1e21_V_per_m2": -8.56, "asymmetry": 0.3, "Vzz_axis": "at 62° to its shortest bond (to P)"}, "P4": {"Vzz_1e21_V_per_m2": -7.8, "asymmetry": 0.24, "Vzz_axis": "at 60° to its shortest bond (to P)"}}}, "ground_state": {"method": "r²SCAN+rVV10", "program": "dft", "energy_above_hull_meV_per_atom": 61, "magnetic_order": "none"}, "notes_on_the_results": {"notes": ["By Löwdin's projections, P1's p orbital along the axis of Vzz holds 1.57 electrons, and the two across it 0.98 each on average; P3's p orbital along the axis of Vzz holds 1.38 electrons, and the two across it 0.96 each on average; P4's p orbital along the axis of Vzz holds 1.34 electrons, and the two across it 0.96 each on average. These counts move charge from anions to cations, so they compare only between sites with like neighbours, and to about 0.03 electron. In our tests such counts followed large changes of a gradient, but not always those of about 10%.", "The remaining notes are on the crystal's structure and ground state.", "The crystal's relaxation moved far from the starting structure.", "The crystal lies 61 meV per atom above another structure of this formula, in space group P2/c, whose strongest bonds, judged by their lengths, form layers.", "At its size, the gap in r²SCAN+rVV10 is typically 20 to 40% too narrow, by our tests, and can be under half the real one."]}, "run_times": {"this_property": ["r²SCAN+rVV10 single point with electric field gradients (6 atoms, 300 k-points): 11 s on 4 vCPUs (AMD EPYC).", "r²SCAN+rVV10 single point (6 atoms, 300 k-points): 12 s on 4 vCPUs (AMD EPYC).", "Together these used 92 vCPU-seconds."]}}